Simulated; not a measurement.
{"formula": "Tm3InS6", "space_group": "Pnnm", "property": "Bader charges", "method": {"name": "r²SCAN, with Bader's analysis of the density", "program": "our DFT code", "known_error": "In our tests on ten compounds of lanthanides with 4f in the core, our DFT code's charge on the lanthanide was 0.03 to 0.08 e higher than VASP's, and no other element's differed by more."}, "notes": ["Sites are numbered by element in the order of the structure's list, and are given only where an element's atoms differ by 0.05 e or more.", "A Bader charge is not an oxidation state: in a salt it's usually smaller, and in an alloy it also counts how the atoms share the space.", "Our own script averages the atoms' charges, and gives any maximum of the density on a bond between two like atoms of a non-metal or metalloid to those atoms.", "The remaining notes are on the crystal's structure and ground state.", "Tm is calculated as trivalent, with its 4f electrons held in the core, so their moment and levels are left out. Its PAW file is pslibrary's, regenerated with an added f projector that was set by agreement with VASP.", "Tm's empty 4f level may really lie below the conduction band, and narrow the gap.", "The gap in r²SCAN is typically 20 to 30% too narrow, by our tests."], "values": {"mean_charges_e": {"Tm": 1.98, "In": 1.44, "S": -1.23}, "charges_of_unlike_sites_e": {"S1": -1.15, "S2": -1.31, "S3": -1.29, "S4": -1.28, "S5": -1.21, "S6": -1.17}, "mean_basin_volumes_Å3": {"Tm": 14.3, "In": 14.5, "S": 24.8}}, "structure": {"cell": {"a": 13.333, "b": 16.329, "c": 3.788}, "sites": [["Tm", "4g", 0.2492, 0.1079, 0], ["Tm", "4g", 0.3101, 0.8541, 0], ["Tm", "4g", 0.4618, 0.2749, 0], ["In", "2a", 0, 0, 0], ["In", "2c", 0, 0.5, 0], ["S", "4g", 0.1115, 0.8806, 0], ["S", "4g", 0.1132, 0.2544, 0], ["S", "4g", 0.1821, 0.7126, 0], ["S", "4g", 0.1938, 0.479, 0], ["S", "4g", 0.4028, 0.5881, 0], ["S", "4g", 0.4806, 0.1058, 0]], "relaxed_in": "r²SCAN", "starting_structure": "a calculated one from the Materials Project"}, "ground_state": {"method": "r²SCAN", "program": "our DFT code", "energy_above_hull_meV_per_atom": 33, "magnetic_order_without_4f_moments": "none"}, "notes_on_the_results": {"notes": ["The remaining notes are on the crystal's structure and ground state.", "The crystal's relaxation began in space group P2_12_12 with 40 atoms in the primitive cell, and ended within 0.03 Å of the higher symmetry of space group Pnnm."]}, "run_times": {"this_property": ["Our DFT code, r²SCAN single point with Bader charges (40 atoms, 60 k-points): 38 s on 16 vCPUs (AMD EPYC)."]}}